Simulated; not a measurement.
{"formula": "InAsTe3", "space_group": "P2_1/m", "property": "plasma frequency and Fermi velocity", "method": {"name": "r²SCAN+rVV10", "program": "The DFT code and BoltzTraP2 26.3.1", "known_error": "In our tests on 28 metals, its plasma frequencies missed the measured ones by 13% in the median and were mostly too high, most of all in the magnets Fe and FeSn, at 1.7 and 2.6 times the measured."}, "notes": ["BoltzTraP2 interpolated the bands from 1357 irreducible k-points. The sums over the Fermi surface are at 300 K, without spin–orbit coupling. The plasma frequency is Drude's, unscreened. All electrons are taken to have one mean free path λ, which isn't calculated. Correlations that make electrons heavier are left out."], "caution": "Some of these results are doubtful; see the notes after them.", "values": {"plasma_frequency_eV": 0.47, "rms_fermi_velocity_1e5_m_per_s": 3.0, "resistivity_times_mean_free_path_1e-16_ohm_m2": 782, "lowest_plasma_frequency_eV": 0.34, "highest_plasma_frequency_eV": 0.57, "resistivity_times_mean_free_path_along_best_axis_1e-16_ohm_m2": 616, "resistivity_times_mean_free_path_along_worst_axis_1e-16_ohm_m2": null}, "structure": {"cell": {"a": 7.062, "b": 4.164, "c": 10.231, "beta": 90.56}, "sites": [["In", "2e", 0.0865, 0.25, 0.3244], ["As", "2e", 0.4043, 0.25, 0.702], ["Te", "2e", 0.0835, 0.25, 0.8426], ["Te", "2e", 0.4331, 0.25, 0.1567], ["Te", "2e", 0.7457, 0.25, 0.4979]], "relaxed_in": "r²SCAN+rVV10", "starting_structure": "a calculated one from the Alexandria database"}, "ground_state": {"method": "r²SCAN+rVV10", "program": "dft", "energy_above_hull_meV_per_atom": 25, "magnetic_order": "none"}, "notes_on_the_results": {"notes": ["The plasma frequency is 0.57 eV along b, 0.46 at 24° from the normal to the bc plane and 0.34 at 24° from c, with a root mean square of 0.47.", "The resistivity times λ is 616 × 10⁻¹⁶ Ω m² along b, 782 at 35° from the normal to the bc plane and 1100 at 35° from c, with a harmonic mean of 782. A product of over 999 isn't given as a value, since it is only rough, and the k-mesh's noise can make it far too low.", "In this method it has few carriers, whose number rests on a slight overlap of the bands, so these figures are only rough.", "The remaining notes are on the crystal's structure and ground state.", "The ground state's bands, in r²SCAN+rVV10, touch or overlap only slightly, and that functional can close a real gap.", "Spin–orbit coupling takes the ground state's density of states at the Fermi level from 0.02 to 0.06 per eV per atom."]}, "run_times": {"this_property": ["r²SCAN+rVV10 single point with band energies, 7 runs (10 atoms, 72 k-points): from 13 s (bands at 72 k-points) to 95 s (bands at 1,357 k-points) on 16 vCPUs (AMD EPYC), summing to 4.8 min.", "BoltzTraP2, band interpolation and Boltzmann transport, 4 runs (10 atoms, 5 bands): from 3 s (72 irreducible k-points) to 10 s (1,357 irreducible k-points) on 4 vCPUs (AMD EPYC), summing to 19 s.", "Together these used 77 vCPU-minutes."]}}